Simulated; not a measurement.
{"formula": "Ti2FeGa", "space_group": "P4/mmm", "property": "relaxed structure and formation energy", "method": {"name": "r²SCAN", "program": "dft", "known_error": "On magnetic metals in our tests, it missed measured formation enthalpies by 0.08 eV per atom and volumes by 2% on average. Its competing phases and elements may have used any of our builds. Put on one zero, their energies agreed within 0.13 meV per atom in nine of ten, but about one magnetic run in fifty ended in another state."}, "notes": ["A learned potential took the relaxation's first steps, and DFT finished it. No distortion of lower symmetry was looked for, except any that an order of spins or orbitals brings, so the crystal may be unstable against one.", "The hull is built from a list of measured and predicted phases of these elements, in the same method. Most of those were relaxed by a learned potential and then loosely by DFT, which in a few left the potential's cell as it was.", "In our tests the cohesive energies of 22 transition metals missed by 0.4 eV per atom on average, and a compound carries its elements' errors in proportion.", "The states at the Fermi level are averaged over about 0.1 eV.", "The formation energy is relative to ω-Ti (lower in r²SCAN than its usual form), ferromagnetic bcc Fe and α-Ga.", "r²SCAN puts the magnetic metals Cr, Fe and Co too low in energy beside many of their compounds, so one that has been made can seem unstable, most of all where that element is among its competing phases. In our tests, the formation energies of CoSb, Co₂P, Zr₂Co, HfCo₂, FeGe, FeSi and Cr₃Si lay about 0.1 to 0.2 eV per atom above measured ones, but those of Pt's alloys with Cr or Fe (CrPt₃, FePt, FePt₃ and Fe₃Pt) lay about as far below.", "r²SCAN can give a metal moments that are too large, or that the real one lacks, and can choose the wrong order."], "values": {"formation_energy_eV_per_atom": -0.374, "energy_above_hull_meV_per_atom": 31, "cohesive_energy_eV_per_atom": 4.59, "band_gap_eV": 0.0, "states_at_fermi_level_per_eV_per_atom": 0.46, "unenhanced_sommerfeld_coefficient_mJ_per_K2_per_mol_of_atoms": 1.09, "density_g_per_cm3": 6.28, "volume_Å3_per_atom": 14.63, "magnetic_order": "antiferromagnetic", "kind_of_order_is_decided_in_this_method": true, "net_moment_μB_per_formula_unit": 0.0, "dimensions_of_bonding": 3, "is_polar": false, "nearest_neighbours_Å": {"Ti–Fe": 2.6, "Ti–Ga": 2.74}, "neighbours": {"Ti": "4 Fe at 2.60 Å, 4 Ga at 2.74 Å and 6 Ti (1 at 2.81, 4 at 3.10 and 1 at 3.28 Å)", "Fe": "8 Ti at 2.60 Å and 2 Ga at 3.04 Å", "Ga": "8 Ti at 2.74 Å, 2 Fe at 3.04 Å and 4 Ga at 3.10 Å"}, "shortest_distances_of_other_pairs_Å": {"Fe–Fe": 3.1}, "lowest_mixture_of_other_formulas": [{"formula": "Ti5Ga3", "space_group": "I4/mcm", "share_of_atoms": 0.571, "formation_energy_eV_per_atom": -0.507, "structure_is_from": "the Materials Project"}, {"formula": "TiFe2", "space_group": "Fd-3m", "share_of_atoms": 0.214, "formation_energy_eV_per_atom": -0.218, "structure_is_by_analogy": true}, {"formula": "Ti2Fe3Ga", "space_group": "P6_3/mmc", "share_of_atoms": 0.214, "formation_energy_eV_per_atom": -0.316, "structure_is_by_analogy": true}], "energy_above_that_mixture_meV_per_atom": 31}, "structure": {"cell": {"a": 3.1, "c": 6.088}, "sites": [["Ti", "2g", 0, 0, 0.2306], ["Fe", "1c", 0.5, 0.5, 0], ["Ga", "1d", 0.5, 0.5, 0.5]], "relaxed_in": "r²SCAN", "before_relaxation": {"source": "a calculated one from the Alexandria database", "space_group": "P4/mmm", "cell": {"a": 3.063, "c": 6.199}, "sites": [["Ti", "2g", 0, 0, 0.2281], ["Fe", "1c", 0.5, 0.5, 0], ["Ga", "1d", 0.5, 0.5, 0.5]]}}, "notes_on_the_results": {"notes": ["The TiFe₂ in the mixture lies 7 meV per atom below a measured form, which is in space group P6_3/mmc (COD 1539904).", "Another structure of this formula, one from the Materials Project in space group F-43m, lies 150 meV per atom above the crystal."]}, "run_times": {"relaxation_and_ground_state": ["The learned potential PET-OMat, first guess at the structure, which DFT may not use (4 atoms): 10 s on 4 vCPUs (AMD EPYC).", "r²SCAN single point, 4 runs (4 atoms, spin-polarised): from 8 s (144 k-points) to 15 s (512 k-points, light settings) on 4 vCPUs, summing to 51 s.", "r²SCAN relaxation (4 atoms, 648 k-points, spin-polarised, 7 steps): 20 s on 4 vCPUs (AMD EPYC).", "r²SCAN relaxation, 4 runs (spin-polarised): from 14 s (8 atoms, 324 k-points, 5 steps) to 22 s (8 atoms, 1,800 k-points, 5 steps) on 16 vCPUs (AMD EPYC), summing to 69 s.", "r²SCAN single point, 11 runs (light settings): from 5 s (4 atoms, 512 k-points) to 15 s (8 atoms, 256 k-points, spin-polarised) on 4 vCPUs, summing to 2.0 min.", "r²SCAN single point, 3 runs (spin-polarised): from 8 s (16 atoms, 128 k-points, light settings) to 16 s (8 atoms, 704 k-points) on 16 vCPUs (AMD EPYC), summing to 35 s.", "r²SCAN single point with band energies (8 atoms, 1,800 k-points, bands at 198 k-points, spin-polarised): 12 s on 16 vCPUs (AMD EPYC).", "Together these used 44 vCPU-minutes."]}}